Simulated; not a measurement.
{"material": "amorphous SiO₂/largely crystalline HfO₂ with an oxide layer of 75% Al and 25% Sr", "family": "dipole layers between amorphous silica and largely crystalline hafnia", "design": {"dopant": "Al", "codopant": "Sr", "share": 25}, "added_cations_1e14_per_cm2": {"Al": 5.44, "Sr": 1.81}, "method": "Learned potentials made this structure. NEP89 quenched the two films, and PET-MAD relaxed them, and then, with every mass set to 25 u, melted the middle of the stack at 5000 K, held it at 3200 K for 4.5 ps, cooled it to 1400 K in 9 ps and then to 100 K, and relaxed it. r²SCAN at 500 eV (PAW, Γ point, dipole correction) then relaxed it for up to 12 steps, towards 0.12 eV/Å. Atoms tagged 0 stayed where the potentials put them, and those tagged 2 moved as one body. The undoped stacks' and crystalline oxides' values were calculated beforehand in the DFT code, with the same PAW files. A threshold shift is the vacuum step of a blank, which is the same stack with a layer of HfO₂, less this stack's.", "check_against_measurements": "This method missed its check: for six elements, differences between mean shifts were 0.32 V off, where 0.25 was allowed and predicting no change gives 0.44. That supports a large change's direction, and not its size. The other quantities are unchecked. Measured with Al alone, in other stacks: +40 mV for each 10¹⁴/cm² (Suarez-Segovia et al., IEEE Electron Device Letters), and +0.12 V for 0.56 nm of its oxide (Zheng et al., IEEE Transactions on Electron Devices, 2022). Measured with Sr alone, in other stacks: the most negative of five caps of unknown dose (Kirsch et al., Applied Physics Letters, 2008), whose shifts were 0.25 to 0.6 V in size (Sivasubramani et al., VLSI Symposium 2007).", "limits": "There is no silicon channel, gate metal or fixed charge, and the layer was put at the interface by hand. The potentials have no explicit long-range electrostatics. PET-MAD's energies favour large dipoles more than r²SCAN's do, so it probably exaggerates differences between layers. The slab's free faces can set its gap. The melt's height is fixed by an assumed volume for each oxide, which the added thickness mostly repeats.", "note": "This is one small glass. Its step scatters from glass to glass by 0.6 to 1.2 V, depending on the layer, so only the mean of many is a prediction. A state's shares are as the DFT code divides it among the atoms, and another division would give other shares.", "zero_of_the_shifts": "The blank only adds HfO₂ to HfO₂, which should shift nothing, yet its vacuum step lies 0.26 ± 0.05 V from that of the stack with no layer, for an unknown cause. So the zero of these shifts is unsure by about that much, and those from the blank were mostly more negative than the measured ones. This layer's mean shift is negative from the blank and positive from the stack with no layer, so the calculation doesn't show which way it moves a threshold.", "threshold_shift_of_all_cells_V": {"mean": -0.218, "standard_error": 0.081, "cells": 128, "mean_from_the_stack_with_no_layer": 0.046}, "r2SCAN": {"vacuum_step_hafnia_less_silica_eV": -0.005, "slab_gap_eV": 4.181, "highest_filled_state_shares": {"O": 0.96, "Si": 0.0, "Hf": 0.04, "Al": 0.0, "Sr": 0.0}, "lowest_empty_state_shares": {"O": 0.68, "Si": 0.19, "Hf": 0.08, "Al": 0.02, "Sr": 0.03}, "threshold_shift_V": -1.583, "largest_force_left_eV_per_angstrom": 0.111, "dopants": {"Al": {"effective_coordination_number": 4.36, "oxygen_bond_angstrom": 1.803, "share_of_its_oxygens_on_Si": 0.33, "share_of_its_oxygens_on_Hf": 0.71}, "Sr": {"effective_coordination_number": 5.98, "oxygen_bond_angstrom": 2.65, "share_of_its_oxygens_on_Si": 0.6, "share_of_its_oxygens_on_Hf": 0.53}}, "Si_O_Si_bridges": 42, "oxygens_on_one_Si": 12, "O_O_bonds": 0}, "structure_from_the_learned_potentials": {"cell_angstrom": [10.5, 10.5, 29.0], "elements": "O Si O O Si O O O O O O O Si Si O O Si Si O O Si O O O O O O Si Si O Si Si O Si Si Si O Si O O O Si Si O O O O O Si Si O O Si Si O O O O O O Si O O O O Si O O O O Si O O O O Hf O O Hf O O O O O O O Hf O O O O O O Hf O O O O Hf O O O Hf Hf O O Hf Hf O O O O O O O O Hf O Hf O Hf Hf O Hf O Hf O Hf O Hf Hf O Hf O O Hf O Hf Hf O O Hf O Hf O Al O O Al Al O O Al Sr O Al O O O O O Sr Al", "tags": "1110101000100111000001001001111110110001010111110001001000010100101100101222221122111122212121221122121111222111111212221222212121112121222112111111111111111111111", "positions_angstrom": [[2.084, 2.652, 9.473], [2.836, 9.492, 12.382], [0.118, 1.129, 10.116], [10.174, 3.996, 5.458], [6.297, 2.325, 14.409], [6.128, 1.006, 5.935], [5.658, 1.354, 10.434], [4.032, 7.667, 8.559], [0.287, 7.834, 7.773], [8.171, 8.088, 8.123], [6.268, 10.234, 12.442], [9.475, 1.37, 5.849], [5.433, 10.312, 6.83], [3.106, 3.898, 9.698], [9.572, 9.133, 10.103], [9.036, 0.443, 12.015], [9.619, 8.668, 8.523], [2.504, 10.096, 7.091], [2.319, 4.42, 5.836], [2.261, 8.677, 6.289], [0.765, 8.012, 6.229], [6.991, 6.826, 10.255], [1.303, 0.606, 6.718], [10.314, 9.224, 5.618], [5.442, 5.408, 11.892], [5.412, 8.695, 6.512], [7.575, 3.194, 5.759], [1.922, 4.248, 12.276], [5.189, 0.084, 11.33], [2.285, 4.885, 10.78], [6.812, 6.273, 11.772], [9.295, 0.246, 10.452], [10.2, 3.854, 9.987], [4.936, 7.294, 7.255], [4.795, 3.946, 12.112], [0.716, 2.582, 10.309], [6.409, 2.52, 8.062], [6.594, 1.3, 9.123], [6.242, 6.45, 7.702], [4.407, 3.515, 10.584], [8.523, 5.543, 8.681], [1.171, 0.176, 14.606], [10.264, 0.127, 6.502], [8.087, 1.017, 9.657], [1.059, 2.875, 11.892], [3.729, 8.605, 13.428], [8.078, 5.58, 12.491], [4.878, 9.358, 10.287], [9.132, 2.937, 6.166], [0.816, 5.0, 6.09], [6.099, 10.469, 8.313], [2.57, 8.638, 10.984], [6.217, 2.586, 6.437], [9.75, 4.507, 8.555], [3.388, 3.983, 12.973], [9.269, 3.171, 7.77], [0.504, 5.069, 7.688], [4.152, 6.164, 6.378], [0.719, 6.55, 5.525], [3.726, 0.332, 12.025], [3.755, 4.588, 6.609], [1.004, 4.324, 16.096], [2.544, 9.824, 8.683], [3.454, 4.271, 8.172], [1.499, 10.105, 13.108], [7.463, 6.754, 8.695], [7.676, 1.58, 14.022], [3.993, 5.741, 17.542], [3.888, 0.28, 6.689], [4.923, 3.544, 6.11], [3.492, 8.839, 9.613], [9.679, 10.195, 7.965], [7.189, 3.055, 18.376], [2.67, 2.49, 21.522], [10.444, 2.482, 21.717], [4.074, 7.731, 22.012], [2.702, 0.733, 23.473], [7.954, 0.733, 23.474], [0.265, 9.31, 19.474], [6.632, 3.484, 15.501], [10.438, 5.978, 21.722], [7.948, 4.232, 23.488], [1.056, 6.817, 16.066], [8.162, 0.124, 16.813], [1.843, 10.049, 18.4], [9.065, 5.113, 15.146], [9.321, 4.228, 22.013], [2.698, 4.23, 23.483], [0.263, 0.727, 23.532], [9.37, 7.831, 19.883], [2.662, 5.976, 21.525], [5.119, 1.373, 14.994], [7.911, 5.976, 21.527], [4.496, 10.072, 15.693], [7.921, 2.492, 21.527], [10.445, 9.476, 21.714], [9.301, 5.535, 18.067], [4.22, 7.817, 19.848], [1.412, 2.481, 23.105], [7.951, 7.729, 23.478], [1.807, 4.716, 19.048], [5.51, 7.736, 23.542], [1.664, 8.624, 16.823], [0.753, 5.636, 17.751], [4.342, 2.387, 17.908], [4.483, 10.339, 17.641], [4.074, 4.232, 22.012], [6.663, 2.484, 23.11], [5.191, 9.481, 21.721], [5.78, 8.643, 15.253], [9.655, 0.482, 19.662], [10.197, 7.094, 13.832], [3.579, 8.235, 16.536], [4.478, 4.292, 19.934], [6.894, 5.871, 17.35], [0.26, 7.73, 23.537], [5.269, 7.0, 16.694], [5.514, 0.732, 23.535], [9.326, 7.727, 22.01], [5.507, 4.232, 23.541], [8.331, 1.276, 18.324], [4.08, 0.734, 22.009], [2.699, 7.729, 23.48], [6.658, 5.981, 23.113], [5.195, 2.485, 21.72], [8.307, 7.365, 18.154], [5.187, 5.984, 21.726], [5.307, 9.557, 19.354], [2.668, 9.48, 21.524], [3.338, 5.919, 19.414], [8.376, 7.071, 14.145], [6.471, 8.296, 18.265], [1.411, 9.477, 23.105], [5.026, 6.219, 14.896], [7.92, 9.48, 21.525], [5.476, 2.536, 19.418], [0.257, 4.228, 23.539], [9.331, 0.728, 22.007], [6.661, 9.481, 23.107], [1.58, 7.365, 18.576], [9.452, 2.693, 17.111], [1.407, 5.976, 23.109], [4.071, 0.792, 19.876], [7.999, 4.268, 16.798], [9.939, 8.805, 17.686], [0.594, 2.574, 16.389], [0.247, 9.638, 15.471], [0.606, 1.687, 14.789], [7.819, 0.008, 13.177], [5.139, 7.665, 13.882], [8.401, 7.669, 16.145], [8.376, 9.23, 14.22], [3.075, 1.031, 18.248], [3.673, 3.747, 16.082], [0.98, 4.886, 13.38], [0.341, 5.725, 14.811], [2.531, 10.378, 15.481], [6.558, 7.505, 12.835], [1.925, 1.99, 17.298], [5.79, 3.026, 12.986], [6.639, 0.673, 19.356], [9.264, 3.354, 13.09], [9.02, 9.371, 15.932]]}, "structure_after_r2SCAN": {"cell_angstrom": [10.5, 10.5, 29.0], "elements": "O Si O O Si O O O O O O O Si Si O O Si Si O O Si O O O O O O Si Si O Si Si O Si Si Si O Si O O O Si Si O O O O O Si Si O O Si Si O O O O O O Si O O O O Si O O O O Si O O O O Hf O O Hf O O O O O O O Hf O O O O O O Hf O O O O Hf O O O Hf Hf O O Hf Hf O O O O O O O O Hf O Hf O Hf Hf O Hf O Hf O Hf O Hf Hf O Hf O O Hf O Hf Hf O O Hf O Hf O Al O O Al Al O O Al Sr O Al O O O O O Sr Al", "tags": "1110101000100111000001001001111110110001010111110001001000010100101100101222221122111122212121221122121111222111111212221222212121112121222112111111111111111111111", "positions_angstrom": [[2.046, 2.638, 9.412], [2.719, 9.581, 12.279], [0.115, 1.107, 10.103], [10.174, 3.996, 5.458], [6.212, 2.45, 14.303], [6.128, 1.006, 5.935], [5.65, 1.383, 10.413], [4.032, 7.667, 8.559], [0.287, 7.834, 7.773], [8.171, 8.088, 8.123], [6.131, 10.31, 12.453], [9.475, 1.37, 5.849], [5.433, 10.312, 6.83], [3.057, 3.883, 9.665], [9.563, 9.133, 10.1], [8.942, 0.503, 11.963], [9.619, 8.668, 8.523], [2.504, 10.096, 7.091], [2.319, 4.42, 5.836], [2.261, 8.677, 6.289], [0.765, 8.012, 6.229], [6.944, 6.877, 10.209], [1.303, 0.606, 6.718], [10.314, 9.224, 5.618], [5.291, 5.515, 11.764], [5.412, 8.695, 6.512], [7.575, 3.194, 5.759], [1.86, 4.289, 12.196], [5.102, 0.138, 11.293], [2.233, 4.9, 10.695], [6.699, 6.317, 11.706], [9.278, 0.246, 10.43], [10.182, 3.839, 9.982], [4.936, 7.294, 7.255], [4.715, 4.035, 12.046], [0.703, 2.56, 10.29], [6.409, 2.52, 8.062], [6.594, 1.3, 9.123], [6.242, 6.45, 7.702], [4.343, 3.498, 10.557], [8.523, 5.543, 8.681], [1.026, 0.309, 14.418], [10.264, 0.127, 6.502], [8.096, 1.017, 9.596], [1.079, 2.866, 11.855], [3.646, 8.763, 13.349], [7.933, 5.584, 12.412], [4.848, 9.377, 10.279], [9.132, 2.937, 6.166], [0.816, 5.0, 6.09], [6.099, 10.469, 8.313], [2.523, 8.626, 10.938], [6.217, 2.586, 6.437], [9.75, 4.507, 8.555], [3.318, 4.07, 12.925], [9.269, 3.171, 7.77], [0.504, 5.069, 7.688], [4.152, 6.164, 6.378], [0.719, 6.55, 5.525], [3.6, 0.416, 11.875], [3.755, 4.588, 6.609], [0.878, 4.456, 15.876], [2.544, 9.824, 8.683], [3.454, 4.271, 8.172], [1.356, 10.196, 12.928], [7.463, 6.754, 8.695], [7.585, 1.686, 13.933], [3.854, 5.91, 17.316], [3.888, 0.28, 6.689], [4.923, 3.544, 6.11], [3.476, 8.831, 9.604], [9.679, 10.195, 7.965], [7.055, 3.232, 18.191], [2.443, 2.667, 21.26], [10.217, 2.658, 21.455], [3.847, 7.908, 21.75], [2.475, 0.91, 23.211], [7.726, 0.91, 23.212], [0.122, 9.497, 19.265], [6.534, 3.633, 15.356], [10.211, 6.155, 21.459], [7.721, 4.409, 23.226], [0.947, 6.961, 15.841], [8.036, 0.265, 16.603], [1.698, 10.202, 18.166], [8.97, 5.258, 14.999], [9.094, 4.405, 21.751], [2.471, 4.407, 23.221], [0.036, 0.904, 23.27], [9.23, 8.006, 19.658], [2.434, 6.153, 21.263], [5.001, 1.522, 14.832], [7.684, 6.153, 21.265], [4.365, 10.202, 15.468], [7.693, 2.669, 21.265], [10.217, 9.653, 21.451], [9.162, 5.675, 17.918], [4.044, 7.991, 19.586], [1.184, 2.658, 22.843], [7.723, 7.906, 23.216], [1.671, 4.849, 18.776], [5.282, 7.913, 23.28], [1.55, 8.758, 16.617], [0.599, 5.779, 17.522], [4.238, 2.531, 17.662], [4.327, 10.479, 17.41], [3.847, 4.409, 21.75], [6.435, 2.661, 22.847], [4.963, 9.658, 21.458], [5.703, 8.794, 15.109], [9.49, 0.658, 19.416], [10.088, 7.186, 13.598], [3.455, 8.384, 16.294], [4.304, 4.457, 19.678], [6.751, 6.014, 17.2], [0.032, 7.906, 23.275], [5.161, 7.162, 16.536], [5.287, 0.909, 23.273], [9.099, 7.904, 21.747], [5.28, 4.409, 23.279], [8.169, 1.436, 18.094], [3.852, 0.911, 21.746], [2.471, 7.906, 23.218], [6.431, 6.158, 22.85], [4.968, 2.662, 21.458], [8.158, 7.506, 17.983], [4.96, 6.161, 21.464], [5.156, 9.73, 19.133], [2.441, 9.656, 21.262], [3.173, 6.088, 19.174], [8.29, 7.161, 14.002], [6.33, 8.46, 18.055], [1.183, 9.654, 22.843], [4.964, 6.358, 14.734], [7.693, 9.656, 21.263], [5.321, 2.71, 19.2], [0.029, 4.405, 23.277], [9.104, 0.905, 21.745], [6.433, 9.658, 22.845], [1.439, 7.5, 18.34], [9.322, 2.848, 16.91], [1.179, 6.153, 22.847], [3.899, 0.961, 19.627], [7.873, 4.426, 16.668], [9.798, 8.96, 17.489], [0.456, 2.717, 16.187], [0.126, 9.766, 15.287], [0.43, 1.814, 14.587], [7.71, 0.112, 13.121], [5.076, 7.814, 13.755], [8.304, 7.762, 15.986], [8.28, 9.305, 14.089], [2.951, 1.184, 17.996], [3.543, 3.917, 15.884], [0.866, 4.981, 13.198], [0.238, 5.848, 14.617], [2.408, 10.56, 15.252], [6.481, 7.595, 12.704], [1.802, 2.139, 17.06], [5.759, 3.145, 12.865], [6.476, 0.839, 19.106], [9.174, 3.437, 13.027], [8.914, 9.476, 15.795]]}, "run_times": ["melt and quench of 2 cells with the learned potential PET-MAD, 64 runs (163 atoms): 3,071 to 5,896 s each on 4 vCPUs (AMD EPYC, Intel Xeon).", "r²SCAN relaxation, 128 runs (163 atoms): 116 to 960 s each on 16 vCPUs (AMD EPYC, Intel Xeon).", "HSE06 single point, 4 runs (163 atoms): 497 to 855 s each on 16 vCPUs (AMD EPYC, Intel Xeon)."]}